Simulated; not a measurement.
{"formula": "BaIn4", "space_group": "C2/m", "property": "relaxed structure and formation energy", "method": {"name": "r²SCAN", "program": "dft", "known_error": "On alloys and other crystals with few anions or none in our tests, it missed measured formation enthalpies by 0.05 eV per atom and volumes by 1.5% on average. Its competing phases and elements may have used any of our builds. Put on one zero, their energies agreed within 0.13 meV per atom in nine of ten, but about one magnetic run in fifty ended in another state."}, "notes": ["A learned potential took the relaxation's first steps, and DFT finished it. No distortion of lower symmetry was looked for, except any that an order of spins or orbitals brings, so the crystal may be unstable against one.", "The hull is built from a list of measured and predicted phases of these elements, in the same method. Most of those were relaxed by a learned potential and then loosely by DFT, which in a few left the potential's cell as it was.", "The states at the Fermi level are averaged over about 0.1 eV.", "A label such as In1 counts that element's sites, in the structure's order.", "The formation energy is relative to bcc Ba and tetragonal In."], "values": {"formation_energy_eV_per_atom": -0.474, "energy_above_hull_meV_per_atom": 39, "cohesive_energy_eV_per_atom": 2.8, "band_gap_eV": 0.0, "states_at_fermi_level_per_eV_per_atom": 0.29, "unenhanced_sommerfeld_coefficient_mJ_per_K2_per_mol_of_atoms": 0.69, "density_g_per_cm3": 6.64, "volume_Å3_per_atom": 29.85, "magnetic_order": "none", "dimensions_of_bonding": 3, "is_polar": false, "nearest_neighbours_Å": {"In–In": 2.94, "Ba–In": 3.59}, "neighbours": {"Ba": "15 In at 3.59 to 4.04 Å", "In1": "5 In at 2.96 to 3.48 Å and 3 Ba (2 at 3.60 and 1 at 3.62 Å)", "In2": "4 In (1 at 2.96, 2 at 2.98 and 1 at 3.11 Å) and 4 Ba (1 at 3.59, 2 at 3.69 and 1 at 3.80 Å) [2 more In at 3.78 Å]", "In3": "5 In (1 at 2.94, 3 at 2.98 and 1 at 3.11 Å) and 5 Ba (2 at 3.75, 2 at 3.81 and 1 at 4.04 Å)", "In4": "7 In (4 at 2.98 to 3.07 and 3 at 3.48 to 3.81 Å) and 3 Ba (2 at 3.72 and 1 at 3.84 Å)"}, "lowest_mixture_of_other_formulas": [{"formula": "Ba3In11", "space_group": "Immm", "share_of_atoms": 0.84, "formation_energy_eV_per_atom": -0.485, "structure_is_by_analogy": true}, {"formula": "BaIn7", "space_group": "P4/mmm", "share_of_atoms": 0.16, "formation_energy_eV_per_atom": -0.326, "structure_is_by_analogy": true}], "energy_above_that_mixture_meV_per_atom": -15}, "structure": {"cell": {"a": 12.446, "b": 5.224, "c": 10.155, "beta": 115.29}, "sites": [["Ba", "4i", 0.1666, 0, 0.2191], ["In", "4i", 0.1413, 0, 0.5607], ["In", "4i", 0.1607, 0, 0.8621], ["In", "4i", 0.4274, 0, 0.0824], ["In", "4i", 0.4322, 0, 0.5953]], "relaxed_in": "r²SCAN", "before_relaxation": {"source": "a guess, made by putting other elements into another crystal's structure, and relaxing or resizing it with learned potentials", "space_group": "C2/m", "cell": {"a": 12.293, "b": 5.224, "c": 10.195, "beta": 115.68}, "sites": [["Ba", "4i", 0.1685, 0, 0.2176], ["In", "4i", 0.1426, 0, 0.5587], ["In", "4i", 0.1599, 0, 0.859], ["In", "4i", 0.4284, 0, 0.0824], ["In", "4i", 0.4295, 0, 0.5968]]}}, "notes_on_the_results": {"notes": ["The crystal lies 39 meV per atom above another structure of this formula, one from the Materials Project in space group I4/mmm. That structure has a formation energy of −0.513 eV per atom and 30.3 Å³ per atom, and is listed with 5 atoms in its primitive cell. On its own mesh of k-points, that structure's gap is zero in r²SCAN. The Materials Project or the COD lists a sample in that space group.", "The relaxed crystal is itself among the listed phases, one built by analogy with a form of BaTl₄.", "No moments survive from a start with parallel spins.", "Its electrons could fill whole bands, but these overlap the next by at least 1.11 eV."]}, "run_times": {"relaxation_and_ground_state": ["The learned potential PET-MAD, first guess at the structure, which DFT may not use (10 atoms): 14 s on 4 vCPUs (AMD EPYC).", "r²SCAN single point, 2 runs (10 atoms): 11 s (108 k-points, light settings) and 15 s (30 k-points, spin-polarised) on 4 vCPUs (AMD EPYC).", "r²SCAN single point, 2 runs (10 atoms): 6 s (108 k-points, spin-polarised, light settings) and 11 s (288 k-points) on 16 vCPUs (AMD EPYC).", "r²SCAN relaxation (10 atoms, 144 k-points, 5 steps): 13 s on 16 vCPUs (AMD EPYC).", "r²SCAN single point with band energies (10 atoms, 192 k-points, bands at 242 k-points): 18 s on 16 vCPUs (AMD EPYC).", "Together these used 15 vCPU-minutes."]}}